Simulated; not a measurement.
{"film": "W", "face": "W(110)", "precursor": "W(C6H6)2", "co_reactants": ["(CH3)2NNH2"], "abbreviations": {"C6H6": "benzene, C6H6"}, "about": "A calculated cycle of thermal atomic layer deposition (ALD), in growth on one face of the film itself, so it says nothing of nucleation on another material. Its values are calculated, and use a measurement only where they say so. The precursor and the process may never have been tried, and volatility wasn't calculated. * marks an adsorbed species, (g) a gas and (s) a solid. Formulas show which atoms are joined, and no multiple bonds.", "caveat": "In rev-vdW-DF2's tests of this slab with Cl, CO and an adatom, a finer k-mesh than the energies' moved an energy of adsorption by up to 0.04 eV (2.1%), a wider cell (where the site was the same) by 0.010 eV (0.5%), and more held layers by 0.02 eV (0.8%), where the percentages are of those energies' mean size.", "series": ["Thermal ALD on W(110) with (CH3)2NNH2, in which the metal's precursor changes", "Thermal ALD on W(110) from W(C6H6)2, in which the co-reactant changes", "Thermal ALD from W(C6H6)2 and (CH3)2NNH2, in which the film or its face changes"], "conditions": "W(C6H6)2 at 10 Pa for 2 s, then (CH3)2NNH2 at 100 Pa for 10 s, each followed by 5 s in vacuum.", "method": {"slab": "The slab was cut from the crystal at rev-vdW-DF2's lattice (a = 3.172 Å), and is 6.7 Å thick, with its lowest 50% of atoms held.", "dft": "Plane-wave PAW DFT in our DFT code. Each adsorbed fragment and each step was calculated alone on a slab about 11 to 14 Å wide. Learned potentials proposed poses and paths, and rev-vdW-DF2 gave the structures and the adsorbates' harmonic vibrations. r²SCAN+rVV10, optB88-vdW and RPBE are single points on those. optB88-vdW is close kin to rev-vdW-DF2, so their agreement shows little. RPBE has no dispersion, and can leave a molecule unbound on those structures, which acts as a false barrier to its landing, so its kinetics means little for bulky precursors.", "network": "The steps were listed by rule: the loss of each ligand, the scissions of small fragments, chosen transfers of H and of ligands, and the ways to volatile products. A step outside that list may be faster. A metal complex or silane that any of our cycles doses is taken only in the pose in which it lands, even where a step makes it on the face. Some have a form that is lower by 0.2 to about 2 eV, so such a step can be far too slow. A larger ligand breaks down only by the one or two routes that a rough search with the learned potential PET-MAD found easiest, and takes H in one order. That choice matters: for one Ru precursor, adding other cycles' carbon fragments cut the growth 7 to 600 times, and the precursor's own deposition thousands of times.", "rates": "Harmonic transition-state theory, on the adsorbates' own modes less a saddle's lowest, with those under 50 cm⁻¹ raised to that, and ideal gases with their full entropy. There's no tunnelling, and equivalent paths count once. Diffusion and a molecule's landing in its adsorbed state are assumed to have no barrier. An atom joins or leaves a solid, with no barrier, as a bare adatom. On a flat face a lone one usually lies well above the solid, so the last ligand may leave more easily at a real step or island. A metal atom can also do so with one of the face's O, as at a kink, and in a further run with one halogen. Either can give etching, which may or may not be real. Where DFT's layers of a compound film's own elements, or of Al or Zn, gather into islands, atoms also pass straight between those and the solids, which can speed etching as well as growth, though a step's values are a lone adatom's. Other atoms first have to leave theirs.", "simulation": "Our own mean-field rate equations, with 15 sites a nm² and nothing fitted to measurements, ran from the clean face for up to 100 cycles. Residues can go on building up for thousands, so even a growth that isn't marked as still changing may later fall, or stop. By-products never return, one with a metal, Si or B but no C or H leaves no faster than its vapour pressure in that functional allows (where it isn't also a reactant, and the calculated solids and 100 Pa of O2 can make it up; RPBE's is often many powers of ten above the others', and can give false etching), and the face keeps its structure. In a cycle, residues stay on top and block the face, and a solid that their chemical potentials favour is only noted. The precursor was also run by itself, on the steps that all its cycles on this face share, and once more with its metal's carbides, nitrides, oxides and phosphides free to grow and one atomic layer of the film within reach. Any carbon of its own can also become graphite, with no barrier, in a third such run, and in no other. In those three its own O, and its N except on a nitride, are crowded as its other fragments are. No other solid has a surface of its own, so the model can miss the growth of an oxide that ends a real window. The cycles ended sooner only where they repeated exactly, or were very slow to integrate. Any others are marked as still changing if their deposit varied by over 5% plus 0.005 atoms a nm² in the last 30, unless they swing. A swing's mean can depend on the time steps. Bare foreign adatoms that are under 1e-20 a site name no solid, unless the face also holds islands of them, or bare carbon chains.", "crowding": "A fragment's binding weakens as in DFT's layers of it, or of one with the same two or more atoms other than H, and steeply beyond the densest, which a small cell can make too sharp for a large ligand. Any other, and NH3, is raised by the layer's spreading pressure times its van der Waals footprint, and if it's volatile by at most its binding. Any attraction in DFT's layers is left out, unless single atoms gather into islands. A gas with a calculated vapour pressure counts as volatile above 1e-4 Pa, a sharp switch that can itself start or stop the growth. Only this cycle's own layers lend their curves, so another cycle on this face may crowd the same fragment differently. A molecule that may lie on top of the layer takes almost no room, so one that evaporates slowly can pile up past a layer. A metal complex's saddle is raised as its reactants are, and any other by the mean of its two sides. There are no hydrogen bonds between unlike species, so NH3 and H2O are hindered too much. In 5678 of our rev-vdW-DF2 calculations of a fragment or a saddle in a layer of another, made after this rule was chosen, the mean rise was 0.52 eV, and 0.80 eV by this rule, whose mean error was 0.50 eV (77% of the rises' mean size). 40% of those layers were of O, CO, Cl or F, and 75% on pure metals. A full layer can jam, since a step's products need their whole size in it, which can give a false lack of growth. Growth can be very sensitive to those sizes: making one residue 7% smaller cut one cycle's a hundredfold, and giving fragments that differ only in H their own sizes, in place of one, moved some onsets by over 200 K, in several functionals alike. The model also assumes that H crowds only H, that bare metal atoms crowd only each other, that a co-reactant's own O, N, halogen, Si, B, Al or Zn species crowd only each other (but for O beside a halide or oxide precursor), and that all the rest crowd each other. In DFT's layers those groups do crowd each other. The assumption stands in for a real layer's defects and for reactions on top of it, so the groups' amounts can add up to more than a real face holds. One further run has a single group. Where a layer was calculated in two cells, and its lone fragment binds more strongly in the wider one than in the narrower, that gain is left out, as is any smaller repulsion."}, "checks_against_measurements": ["This model missed our pass mark against published processes (70% of each outcome right, and temperatures within 50 K, better than guessing their median and 75% in order). So did an earlier version, whose cases guided its changes. It ran at its own doses, on flat faces, and is fitted to no case, but wasn't built blind to any. Growth counted, self-limited or not, at any temperature that the paper tried, unless one foreign solid stayed favoured. The figures are rev-vdW-DF2's. Its new cases are too few for a pass. Of 6 processes that grew the metal, it grew it in 3, but all of those are just old cases with one more dose. In 6 that grew an oxide or a nitride, it grew no metal, but nothing else either. For 7 precursors, its temperatures of decomposition were a mean 219 K from the published ones (42% of the absolute temperature; +162 K with its sign), or 120 K (23%; +40 K) if their carbon can become graphite, against 85 K for guessing their median. Many of the published ones are only upper bounds, and one is disputed. On the old cases, which are no test of the changes, it grew the metal in 19 of the 24 that did (RPBE in 4, and rev-vdW-DF2 in 2 if every adsorbate crowds every other), and wrongly in 3 of the 11 that didn't. It was off by 78 K (16%; +58 K) in 18 lowest reported temperatures of growth, against 47 K for guessing, and by 267 K (50%; +255 K) in 8 of decomposition, or 126 K (24%; +37 K) with graphite, against 86 K. Temperatures outside 50 to 650 °C count as those ends, and without graphite 9 of the 15 precursors didn't decompose below 650 °C. Most of the processes that grew the metal burn the ligands of Ru, Rh or Ir, and none confirms the model's growth from a chloride, or of a silicide or an aluminide.", "The model also missed our pass mark on published processes for Co, Cu, Ni, Pt, W and four nitrides, with no silicide or aluminide among them. They were listed beforehand, but the model was then changed after runs on closely related cycles, and a few weren't calculated. In rev-vdW-DF2 it grew the metal in 13 of 15 that did (7 if every adsorbate crowds every other, and 4 in RPBE), though two of those were only a Cu precursor's own decomposition. The count stayed at 13 until more of nitrogen's steps were added, which made it 14, but that came after these results had been seen, so the gain is no test. It grew the metal in just 2 of 12 more that had been set aside as poorer tests. It grew a conducting nitride in 2 of 10 that did, and only from 450 °C. Of 28 that gave an oxide, another nitride or nothing, it wrongly grew the conductor in 11 (4 with that crowding), and nothing in 14. With O₂ or O₃ as the only co-reactant, all 12 processes of Co, Cu, Ni and W really gave oxides, but it gave the metal in 7. It was off by a mean 122 K (23% of the absolute temperature; +89 K with its sign) in 11 lowest reported temperatures of growth, most of all on the nitrides, against 79 K for guessing their median. In 11 temperatures of decomposition, many only bounds and none on Cu or Ni, it was off by 264 K (51%; +264 K), or 135 K (26%; +84 K) with graphite, against 66 K. Those figures count as 650 °C the 2 that didn't grow below that, and the 7 that didn't decompose (1 with graphite).", "Against the tabulated enthalpies of 26 whole reactions of 12 precursors (halides, carbonyls and RuO₄), for each molecule of precursor, the mean absolute error was 1.57 eV (47% of the mean size) in rev-vdW-DF2, 1.59 (47%) in r²SCAN+rVV10, 1.94 (57%) in optB88-vdW and 1.76 (52%) in RPBE. Every one was too far uphill in every method, so the methods' spread doesn't show this error. VASP repeated three of them in all but RPBE, and was a further 0.05 to 0.36 eV uphill (2% to 13% of the error). In rev-vdW-DF2, 93 differences between them of over 0.3 eV (5.1 on average) were 15% off, and 95% had the right sign. So rev-vdW-DF2 missed our pass mark (0.5 eV and 15%). For 3 that burn two precursors' ligands, the mean absolute error was 5.53 eV (8.9% of the mean size) in rev-vdW-DF2, 4.46 (7.1%) in r²SCAN+rVV10, 5.67 (9.1%) in optB88-vdW and 4.88 (7.8%) in RPBE. So rev-vdW-DF2 missed our pass mark (the same).", "Against 15 barriers of small molecules on Ru, Rh, Ir and NiAl, derived from measurements (three are those of functionals that match molecular beams, one of them RPBE), the mean absolute error was 0.41 eV (46% of the mean size) in rev-vdW-DF2, 0.50 (55%) in r²SCAN+rVV10, 0.35 (39%) in optB88-vdW and 0.16 (18%) in RPBE. On average rev-vdW-DF2 put the 7 from the gas 0.56 eV (77%) too low, the 5 splittings on the surface 0.29 eV (31%) too low and the 3 recombinations 0.28 eV (22%) too high. In rev-vdW-DF2, 29 differences between them of over 0.2 eV (0.87 on average) were 58% off, and 86% had the right sign. So rev-vdW-DF2 missed our pass mark (0.2 eV and 25%, with differences under 50% off and 85% right in sign). RPBE met it. Trends between faces are barely tested. No measured case had a halogen, a precursor or a large ligand, or was on Mo or a silicide.", "Against 9 binding energies of H, O and small molecules on Ru, Rh and Ir, derived from measurements, the mean absolute error was 0.33 eV (29% of the mean size) in rev-vdW-DF2, 0.49 (43%) in r²SCAN+rVV10, 0.33 (29%) in optB88-vdW and 0.29 (25%) in RPBE. In rev-vdW-DF2, all of them were too strong. RPBE's error is mostly that of NH₃ and two alkanes, which it binds too weakly or not at all. In rev-vdW-DF2, 7 differences between them of over 0.2 eV (0.61 on average) were 25% off, and 100% had the right sign. So rev-vdW-DF2 missed our pass mark (0.2 eV and 25%, with differences under 50% off and 85% right in sign). Trends between faces are barely tested. No measured case had a halogen, a precursor or a large ligand, or was on Mo or a compound."], "this_network": {"fragments": 73, "steps": {"with a saddle": 108, "with an estimated top": 3}, "layers": 12}, "how_steps_are_given": "Each functional's list is the reaction energy and the barrier (electronic, in eV), and log10 of the rate constant per second at 200, 300 and 400 °C. All are for the bare face, and count from reactants that lie apart, so crowding changes them. A rate is the constant times each reactant's coverage, and a landing's is for one site at its dose's pressure. The bonds and the prefactor are rev-vdW-DF2's, and the prefactor goes with the electronic barrier at 300 °C. The lists of fastest steps rank only scissions, chosen transfers and desorption, and not additions or most other reverse steps, which may be faster.", "cycle": {"simulation": "rev-vdW-DF2's at 400 °C", "outcome": "no growth of W, with solid C favoured", "route": "A closed route for one unit of film, which doesn't run at any useful rate. It's pieced together from the commonest steps in any of that simulation's cycles, with a preference for taking up a co-reactant and for ordinary by-products.", "net": {"reaction": "W(C6H6)2(g) + 6 (CH3)2NNH2(g) → W(s) + 6 CH3NCH2(g) + 6 HCN(g) + 6 CH4(g)", "electronic energy, and free energy at 200, 300 and 400 °C with each gas at 1 bar, in eV": {"rev-vdW-DF2": [2.34, -7.63, -9.44, -11.24], "r²SCAN+rVV10": [2.83, -7.14, -8.94, -10.75], "optB88-vdW": [1.45, -8.52, -10.33, -12.13], "RPBE": [-1.23, -11.2, -13.01, -14.81]}, "agreement": "The functionals agree on the sign at 300 °C, where they differ by up to 4.07 eV, or 39% of its mean size.", "by_other_methods": {"about": "Enthalpy at 298 K, partly from measurement. The gases and the solid's free atoms are in each method, in Gaussians, with rev-vdW-DF2's vibrations. The atoms condense by their elements' measured enthalpies of sublimation (CRC Handbook, 2000), and a compound forms from its elements in rev-vdW-DF2. It has no spin–orbit coupling, whose lowering of a heavy atom would put deposition further downhill. No rate or simulation uses it. Against the tabulated enthalpies of 12 reductions of gaseous halides and oxides by H₂, the mean absolute error was 0.46 eV (20% of the mean size) in ωB97M-V, 0.55 (23%) in ωB97M(2) and 0.35 (15%) in CCSD(T). So ωB97M-V missed our pass mark (0.5 eV and 15%). On the 26 reactions by which the slabs' methods were checked, the mean absolute error was 0.72 eV (21% of the mean size) in ωB97M-V, 0.85 (25%) in ωB97M(2) and 0.32 (9.4%) in CCSD(T). On the 3 that burn ligands, the mean absolute error was 1.68 eV (2.7% of the mean size) in ωB97M-V, 1.68 (2.7%) in ωB97M(2) and 0.32 (2.1%) in CCSD(T) (on the 1 that gave a value). No scored case had Rh or Ir.", "enthalpy_at_25_°C_eV": {"CCSD(T)": -0.73, "ωB97M-V": -0.26, "ωB97M(2)": 0.34}}}, "doses": [{"dose": "W(C6H6)2", "sum": "W(C6H6)2(g) + 12 H* → W(s) + 6 CH4(g) + 3 C2*", "steps": [{"step": "W(C6H6)2(g) → W(C6H6)2*", "rev-vdW-DF2": [-1.89, 0.0, 3.6, 3.6, 3.6], "r²SCAN+rVV10": [-2.2, 0.0, 3.6, 3.6, 3.6], "optB88-vdW": [-1.69, 0.0, 3.6, 3.6, 3.6], "RPBE": [-0.03, 0.0, 1.2, 1.1, 1.2]}, {"step": "W(C6H6)2* → W(cyclo[CCHCHCHCHCH])(C6H6)* + H*", "rev-vdW-DF2": [-4.67, 0.62, 7.3, 8.2, 8.9], "r²SCAN+rVV10": [-5.17, 0.58, 7.7, 8.6, 9.2], "optB88-vdW": [-4.54, 0.68, 6.7, 7.7, 8.4], "RPBE": [-3.76, 0.66, 7.0, 7.9, 8.6], "bonds_at_the_saddle": "C–H 1.58 Å", "log10_prefactor": 13.7}, {"step": "W(cyclo[CCHCHCHCHCH])(C6H6)* → W(C6H6)* + cyclo[CCHCHCHCHCH]*", "rev-vdW-DF2": [0.29, 0.99, 2.4, 4.4, 5.8], "r²SCAN+rVV10": [0.24, 1.16, 0.7, 3.0, 4.6], "optB88-vdW": [0.33, 0.84, 4.1, 5.8, 7.0], "RPBE": [0.33, 0.49, 7.8, 8.9, 9.6], "bonds_at_the_saddle": "W–C 3.14 Å", "log10_prefactor": 13.2}, {"step": "W(C6H6)* → W* + C6H6*", "rev-vdW-DF2": [-0.04, 0.43, 8.0, 8.9, 9.5], "r²SCAN+rVV10": [-0.08, 0.52, 6.9, 8.0, 8.8], "optB88-vdW": [-0.1, 0.33, 9.0, 9.7, 10.2], "RPBE": [-0.19, 0.36, 8.7, 9.5, 10.0], "bonds_at_the_saddle": "W–C 3.37 Å", "log10_prefactor": 12.6}, {"step": "C6H6* → cyclo[CCHCHCHCHCH]* + H*", "rev-vdW-DF2": [-0.04, 0.84, 5.8, 7.1, 8.1], "r²SCAN+rVV10": [-0.09, 5.1, 6.5, 7.6], "optB88-vdW": [-0.04, 0.87, 5.5, 6.9, 7.9], "RPBE": [-0.03, 0.89, 5.3, 6.7, 7.7], "bonds_at_the_saddle": "C–H 1.68 Å", "log10_prefactor": 14.5}, {"step": "cyclo[CCHCHCHCHCH]* → CHCHCHCHCCH*", "times": "2", "rev-vdW-DF2": [-1.36, 0.68, 6.4, 7.5, 8.3], "r²SCAN+rVV10": [-1.63, 0.62, 7.0, 8.0, 8.8], "optB88-vdW": [-1.19, 0.76, 5.5, 6.8, 7.7], "RPBE": [-1.3, 0.73, 5.8, 7.0, 7.9], "bonds_at_the_saddle": "C–C 1.99 Å", "log10_prefactor": 13.5}, {"step": "CHCHCHCHCCH* → CHCCHCHCCH* + H*", "times": "2", "rev-vdW-DF2": [-1.1, 0.47, 8.9, 9.7, 10.2], "r²SCAN+rVV10": [-1.24, 0.48, 8.9, 9.7, 10.2], "optB88-vdW": [-1.13, 0.5, 8.7, 9.5, 10.0], "RPBE": [-1.23, 0.54, 8.2, 9.1, 9.8], "bonds_at_the_saddle": "C–H 1.46 Å", "log10_prefactor": 13.9}, {"step": "CHCCHCHCCH* → CHCCHCHC* + CH*", "times": "2", "rev-vdW-DF2": [-0.09, 1.0, 3.0, 4.8, 6.1], "r²SCAN+rVV10": [-0.24, 0.99, 3.1, 4.9, 6.2], "optB88-vdW": [-0.05, 1.05, 2.4, 4.3, 5.7], "RPBE": [-0.01, 1.13, 1.5, 3.6, 5.0], "bonds_at_the_saddle": "C–C 2.05 Å", "log10_prefactor": 13.6}, {"step": "CHCCHCHC* → CCHCHC* + CH*", "times": "2", "rev-vdW-DF2": [-0.34, 0.93, 4.2, 5.8, 7.0], "r²SCAN+rVV10": [-0.53, 0.94, 4.1, 5.8, 6.9], "optB88-vdW": [-0.33, 0.95, 4.0, 5.7, 6.9], "RPBE": [-0.42, 0.95, 4.0, 5.7, 6.9], "bonds_at_the_saddle": "C–C 2.03 Å", "log10_prefactor": 14.0}, {"step": "CCHCHC* → CCHCC* + H*", "times": "2", "rev-vdW-DF2": [-0.03, 0.98, 3.6, 5.2, 6.4], "r²SCAN+rVV10": [-0.11, 1.03, 3.1, 4.8, 6.0], "optB88-vdW": [0.05, 1.07, 2.7, 4.5, 5.7], "RPBE": [0.05, 1.08, 2.6, 4.4, 5.6], "bonds_at_the_saddle": "C–H 1.41 Å", "log10_prefactor": 13.9}, {"step": "CCHCC* → CHC* + C2*", "times": "2", "rev-vdW-DF2": [-1.31, 0.26, 10.4, 10.8, 11.1], "r²SCAN+rVV10": [-1.62, 0.16, 11.5, 11.7, 11.9], "optB88-vdW": [-1.29, 0.31, 9.8, 10.4, 10.7], "RPBE": [-1.33, 0.33, 9.7, 10.2, 10.6], "bonds_at_the_saddle": "C–C 1.80 Å", "log10_prefactor": 13.1}, {"step": "CHC* → C2* + H*", "times": "2", "rev-vdW-DF2": [-0.15, 1.0, 3.8, 5.5, 6.7], "r²SCAN+rVV10": [-0.28, 1.04, 3.5, 5.2, 6.4], "optB88-vdW": [-0.13, 1.04, 3.5, 5.2, 6.4], "RPBE": [-0.12, 1.08, 3.0, 4.9, 6.1], "bonds_at_the_saddle": "C–H 1.61 Å", "log10_prefactor": 14.3}, {"step": "C2* → 2 C*", "rev-vdW-DF2": [0.17, 1.89, -6.3, -2.8, -0.4], "r²SCAN+rVV10": [0.07, 1.94, -6.9, -3.3, -0.8], "optB88-vdW": [0.24, 1.89, -6.3, -2.8, -0.4], "RPBE": [0.37, 1.86, -6.0, -2.6, -0.2], "bonds_at_the_saddle": "C–C 2.04 Å", "log10_prefactor": 13.8}, {"step": "C* + H* → CH*", "times": "2", "rev-vdW-DF2": [-0.11, 1.17, 1.2, 3.3, 4.8], "r²SCAN+rVV10": [-0.01, 1.26, 0.3, 2.6, 4.2], "optB88-vdW": [-0.17, 1.16, 1.3, 3.4, 4.9], "RPBE": [-0.25, 1.06, 2.4, 4.3, 5.7], "bonds_at_the_saddle": "C–H 1.58 Å", "log10_prefactor": 13.6}, {"step": "CH* + H* → CH2*", "times": "6", "rev-vdW-DF2": [0.88, 1.07, 1.9, 3.9, 5.3], "r²SCAN+rVV10": [1.08, 1.17, 0.8, 3.0, 4.5], "optB88-vdW": [0.86, 1.09, 1.7, 3.7, 5.1], "RPBE": [0.92, 1.08, 1.8, 3.8, 5.2], "bonds_at_the_saddle": "C–H 1.46 Å", "log10_prefactor": 13.2}, {"step": "CH2* + H* → CH3*", "times": "6", "rev-vdW-DF2": [0.43, 1.01, 2.6, 4.5, 5.9], "r²SCAN+rVV10": [0.52, 1.14, 1.2, 3.4, 4.9], "optB88-vdW": [0.39, 1.0, 2.7, 4.6, 6.0], "RPBE": [0.39, 1.01, 2.6, 4.5, 5.9], "bonds_at_the_saddle": "C–H 1.69 Å", "log10_prefactor": 13.4}, {"step": "CH3* + H* → CH4*", "times": "6", "rev-vdW-DF2": [0.86, 1.56, -2.5, 0.6, 2.7], "r²SCAN+rVV10": [1.15, 1.82, -5.2, -1.7, 0.7], "optB88-vdW": [0.69, 1.47, -1.5, 1.3, 3.3], "RPBE": [0.42, 1.4, -0.8, 2.0, 3.9], "bonds_at_the_saddle": "C–H 1.50 Å", "log10_prefactor": 14.3}, {"step": "CH4* → CH4(g)", "times": "6", "rev-vdW-DF2": [0.12, 0.12, 11.3, 11.3, 11.3], "r²SCAN+rVV10": [0.15, 0.15, 11.0, 11.0, 11.1], "optB88-vdW": [0.15, 0.15, 10.9, 11.0, 11.0], "RPBE": [-0.07, 0.0, 13.0, 13.0, 12.7], "log10_prefactor": 12.4}, {"step": "W* → W(s)", "reaction_energy_eV": {"rev-vdW-DF2": -1.3, "r²SCAN+rVV10": -1.36, "optB88-vdW": -1.22, "RPBE": -1.2}}]}, {"dose": "(CH3)2NNH2", "sum": "6 (CH3)2NNH2(g) + 3 C2* → 6 CH3NCH2(g) + 6 HCN(g) + 12 H*", "steps": [{"step": "(CH3)2NNH2(g) → (CH3)2NNH2*", "times": "6", "rev-vdW-DF2": [-1.88, 0.0, 5.0, 5.0, 4.9], "r²SCAN+rVV10": [-2.13, 0.0, 5.0, 5.0, 4.9], "optB88-vdW": [-1.88, 0.0, 5.0, 5.0, 4.9], "RPBE": [-0.72, 0.0, 5.0, 5.0, 4.9]}, {"step": "(CH3)2NNH2* → N(CH3)2* + NH2*", "times": "6", "rev-vdW-DF2": [-2.38, 0.29, 11.0, 11.4, 11.7], "r²SCAN+rVV10": [-2.5, 0.4, 9.8, 10.5, 10.9], "optB88-vdW": [-2.4, 0.25, 11.4, 11.8, 12.0], "RPBE": [-2.28, 0.3, 10.9, 11.3, 11.7], "bonds_at_the_saddle": "N–N 1.83 Å", "log10_prefactor": 14.0}, {"step": "N(CH3)2* → CH3NCH2* + H*", "times": "6", "rev-vdW-DF2": [-0.93, 0.49, 8.7, 9.4, 9.9], "r²SCAN+rVV10": [-1.16, 0.49, 8.6, 9.3, 9.8], "optB88-vdW": [-0.8, 0.57, 7.8, 8.7, 9.3], "RPBE": [-0.86, 0.54, 8.1, 8.9, 9.5], "bonds_at_the_saddle": "C–H 1.47 Å", "log10_prefactor": 13.7}, {"step": "CH3NCH2* → CH3NCH2(g)", "times": "6", "rev-vdW-DF2": [2.82, 2.82, -11.9, -6.8, -3.1], "r²SCAN+rVV10": [3.19, 3.19, -15.8, -9.9, -5.9], "optB88-vdW": [2.71, 2.71, -10.7, -5.8, -2.3], "RPBE": [1.78, 1.78, -0.8, 2.4, 4.7], "log10_prefactor": 18.1}, {"step": "C2* → 2 C*", "times": "3", "values": "as above"}, {"step": "NH2* → NH* + H*", "times": "6", "rev-vdW-DF2": [-0.98, 0.58, 9.0, 9.8, 10.3], "r²SCAN+rVV10": [-1.17, 0.51, 9.7, 10.3, 10.8], "optB88-vdW": [-0.92, 0.66, 8.1, 9.0, 9.7], "RPBE": [-0.89, 0.66, 8.2, 9.1, 9.7], "bonds_at_the_saddle": "N–H 1.23 Å", "log10_prefactor": 14.8}, {"step": "NH* → H* + N*", "times": "6", "rev-vdW-DF2": [-0.22, 1.24, 1.7, 3.7, 5.2], "r²SCAN+rVV10": [-0.34, 1.28, 1.3, 3.4, 4.9], "optB88-vdW": [-0.2, 1.29, 1.2, 3.3, 4.8], "RPBE": [-0.24, 1.24, 1.7, 3.7, 5.2], "bonds_at_the_saddle": "N–H 1.36 Å", "log10_prefactor": 14.7}, {"step": "C* + H* → CH*", "times": "6", "values": "as above"}, {"step": "CH* + N* → HCN*", "times": "6", "rev-vdW-DF2": [0.8, 1.77, -6.0, -2.7, -0.4], "r²SCAN+rVV10": [0.92, 1.96, -8.1, -4.4, -1.9], "optB88-vdW": [0.84, 1.75, -5.8, -2.6, -0.3], "RPBE": [0.83, 1.8, -6.4, -3.0, -0.7], "bonds_at_the_saddle": "C–N 2.00 Å", "log10_prefactor": 12.8}, {"step": "HCN* → HCN(g)", "times": "6", "rev-vdW-DF2": [3.62, 3.62, -20.9, -14.3, -9.6], "r²SCAN+rVV10": [4.06, 4.06, -25.6, -18.1, -12.9], "optB88-vdW": [3.44, 3.44, -19.0, -12.7, -8.3], "RPBE": [2.87, 2.87, -12.9, -7.7, -4.0], "log10_prefactor": 17.5}]}]}, "competing_reactions": {"fastest_steps_of_each_reactant_and_ligand": {"W(C6H6)2*": [{"step": "W(C6H6)2* → W(cyclo[CCHCHCHCHCH])(C6H6)* + H*", "values": "as above"}, {"step": "W(C6H6)2* → W(C6H6)* + C6H6*", "note": "Its top isn't a converged saddle, but is held where a learned potential's was.", "rev-vdW-DF2": [-4.34, 2.4, 4.0, 5.1], "r²SCAN+rVV10": [-4.84, 0.85, 3.0, 4.5, 5.5], "optB88-vdW": [-4.17, 0.89, 2.6, 4.1, 5.2], "RPBE": [-3.4, 0.77, 3.9, 5.2, 6.2], "log10_prefactor": 12.0}, {"step": "W(C6H6)2* → W(C6H6)2(g)", "rev-vdW-DF2": [1.89, 1.89, -4.3, -0.8, 1.7], "r²SCAN+rVV10": [2.2, 2.2, -7.7, -3.6, -0.7], "optB88-vdW": [1.69, 1.69, -2.2, 1.0, 3.2], "RPBE": [0.03, 0.03, 13.0, 13.1, 13.1], "log10_prefactor": 15.8}], "(CH3)2NNH2*": [{"step": "(CH3)2NNH2* → N(CH3)2* + NH2*", "values": "as above"}, {"step": "(CH3)2NNH2* → CH3N(CH2)NH2* + H*", "rev-vdW-DF2": [-0.87, 0.47, 8.9, 9.5, 9.9], "r²SCAN+rVV10": [-1.06, 0.46, 9.0, 9.6, 10.0], "optB88-vdW": [-0.75, 0.57, 7.8, 8.6, 9.2], "RPBE": [-0.69, 0.59, 7.5, 8.4, 9.0], "bonds_at_the_saddle": "C–H 1.41 Å", "log10_prefactor": 13.6}, {"step": "(CH3)2NNH2* → (CH3)2NNH2(g)", "rev-vdW-DF2": [1.88, 1.88, -1.2, 2.1, 4.4], "r²SCAN+rVV10": [2.13, 2.13, -3.8, -0.1, 2.5], "optB88-vdW": [1.88, 1.88, -1.2, 2.1, 4.4], "RPBE": [0.72, 0.72, 11.2, 12.3, 13.1], "log10_prefactor": 18.7}], "C6H6*": [{"step": "C6H6* → cyclo[CCHCHCHCHCH]* + H*", "values": "as above"}, {"step": "C6H6* → CHCHCHCHCHCH*", "rev-vdW-DF2": [-0.45, 0.97, 3.1, 4.8, 6.0], "r²SCAN+rVV10": [-0.64, 0.99, 2.8, 4.6, 5.8], "optB88-vdW": [-0.32, 1.0, 2.7, 4.5, 5.7], "RPBE": [-0.34, 1.0, 2.7, 4.4, 5.7], "bonds_at_the_saddle": "C–C 1.96 Å", "log10_prefactor": 13.3}, {"step": "C6H6* → C6H6(g)", "rev-vdW-DF2": [2.53, 2.53, -10.4, -5.7, -2.4], "r²SCAN+rVV10": [2.95, 2.95, -14.9, -9.3, -5.5], "optB88-vdW": [2.29, 2.29, -7.8, -3.5, -0.6], "RPBE": [0.97, 0.97, 6.2, 8.0, 9.3], "log10_prefactor": 16.6}]}, "the_precursor_alone": {"about": "One dose and purge of the precursor on the clean face at 400 °C, in rev-vdW-DF2's simulation.", "gases_given_off_less_taken_up_per_nm2": {"H2(g)": 7.0, "W(C6H6)2(g)": -1.5, "C6H6(g)": 0.73}, "left_on_each_nm2": {"C2*": 7.0}, "one_of_its_routes": "W(C6H6)2(g) → W(s) + C6H6(g) + 3 H2(g) + 3 C2*", "steps": [{"step": "W(C6H6)2(g) → W(C6H6)2*", "values": "as above"}, {"step": "W(C6H6)2* → W(cyclo[CCHCHCHCHCH])(C6H6)* + H*", "values": "as above"}, {"step": "W(cyclo[CCHCHCHCHCH])(C6H6)* → W(C6H6)* + cyclo[CCHCHCHCHCH]*", "values": "as above"}, {"step": "W(C6H6)* → W* + C6H6*", "values": "as above"}, {"step": "C6H6* → C6H6(g)", "values": "as above"}, {"step": "cyclo[CCHCHCHCHCH]* → CHCHCHCHCCH*", "values": "as above"}, {"step": "CHCHCHCHCCH* → CHCCHCHCCH* + H*", "values": "as above"}, {"step": "CHCCHCHCCH* → CHCCHCHC* + CH*", "values": "as above"}, {"step": "CHCCHCHC* → CCHCHC* + CH*", "values": "as above"}, {"step": "CCHCHC* → CCHCC* + H*", "values": "as above"}, {"step": "CCHCC* → CHC* + C2*", "values": "as above"}, {"step": "CHC* → C2* + H*", "values": "as above"}, {"step": "CH* → C* + H*", "times": "2", "rev-vdW-DF2": [0.11, 1.28, 0.6, 2.8, 4.4], "r²SCAN+rVV10": [0.01, 1.27, 0.7, 2.9, 4.4], "optB88-vdW": [0.17, 1.33, 0.1, 2.3, 4.0], "RPBE": [0.25, 1.32, 0.2, 2.5, 4.1], "bonds_at_the_saddle": "C–H 1.58 Å", "log10_prefactor": 14.1}, {"step": "2 C* → C2*", "rev-vdW-DF2": [-0.17, 1.71, -4.8, -1.7, 0.5], "r²SCAN+rVV10": [-0.07, 1.87, -6.5, -3.1, -0.7], "optB88-vdW": [-0.24, 1.65, -4.1, -1.1, 1.0], "RPBE": [-0.37, 1.5, -2.5, 0.2, 2.2], "bonds_at_the_saddle": "C–C 2.04 Å", "log10_prefactor": 13.4}, {"step": "2 H* → H2*", "times": "3", "rev-vdW-DF2": [1.03, 1.07, 2.5, 4.6, 6.0], "r²SCAN+rVV10": [1.21, 1.23, 0.6, 3.0, 4.8], "optB88-vdW": [1.0, 1.05, 2.8, 4.7, 6.1], "RPBE": [1.01, 1.06, 2.7, 4.7, 6.1], "bonds_at_the_saddle": "H–H 1.05 Å", "log10_prefactor": 14.0}, {"step": "H2* → H2(g)", "times": "3", "rev-vdW-DF2": [0.43, 0.43, 10.3, 11.0, 11.5], "r²SCAN+rVV10": [0.58, 0.58, 8.8, 9.7, 10.4], "optB88-vdW": [0.37, 0.37, 11.0, 11.5, 11.9], "RPBE": [0.25, 0.25, 12.2, 12.6, 12.8], "log10_prefactor": 14.8}, {"step": "W* → W(s)", "values": "as above"}]}, "by_thermodynamics": {"about": "Each reactant's most favourable overall reaction by itself or with the film, whatever its rate, among the calculated solids and this network's gases, by rev-vdW-DF2's free energy at 300 °C.", "W(C6H6)2": {"reaction": "11 W(s) + W(C6H6)2(g) → 12 WC(s) + 6 H2(g)", "electronic energy, and free energy at 200, 300 and 400 °C with each gas at 1 bar, in eV": {"rev-vdW-DF2": [-8.59, -12.39, -12.88, -13.36], "r²SCAN+rVV10": [-8.09, -11.89, -12.38, -12.86], "optB88-vdW": [-8.11, -11.91, -12.4, -12.88], "RPBE": [-4.4, -8.21, -8.69, -9.18]}, "agreement": "The functionals agree on the sign at 300 °C, where they differ by up to 4.19 eV, or 36% of its mean size."}, "(CH3)2NNH2": {"reaction": "6 W(s) + (CH3)2NNH2(g) → 2 W2N(s) + 2 WC(s) + 4 H2(g)", "electronic energy, and free energy at 200, 300 and 400 °C with each gas at 1 bar, in eV": {"rev-vdW-DF2": [-2.21, -4.57, -4.87, -5.18], "r²SCAN+rVV10": [-1.81, -4.17, -4.48, -4.78], "optB88-vdW": [-2.28, -4.64, -4.94, -5.25], "RPBE": [-0.41, -2.77, -3.07, -3.38]}, "agreement": "The functionals agree on the sign at 300 °C, where they differ by up to 1.87 eV, or 43% of its mean size."}}, "decomposition_in_the_gas": {"method": "Single points in Gaussian bases in our DFT code, on PBE0-D3(BJ) structures, for the single steps that a search with the learned potential OrbMol-v2 found likeliest. Saddles have transition-state theory's rates, and bonds that break without one a ceiling, from rejoining at every collision. The rates are for 10 Pa of the vapour in 100 Pa of N2, and are forward ones alone, so less is lost where the products rejoin. Surfaces, chains and routes of several steps aren't counted, and can be far faster. Against 5 measured rates of silanes' and aluminium alkyls' eliminations at high pressure, the rates were off by a mean factor of 18.1 in ωB97M-V, 19.8 in PBE0-D3(BJ) and 86.0 in r²SCAN-D4. As free-energy barriers, in ωB97M-V, 8 differences between them of over 0.2 eV (0.68 on average) were 29% off, and 100% had the right sign. So ωB97M-V missed our pass mark (tenfold, with differences under 50% off and 85% right in sign). No transition metal's rate was checked, nor the slowing at low pressure. These rates aren't in the simulation.", "W(C6H6)2": {"fastest_at_400_°C": "W(C6H6)2 → W(C6H6) + C6H6", "log10 of a ceiling on the calculated channels' forward rate per second at 200, 300 and 400 °C": {"ωB97M-V": [-22.9, -15.5, -10.2], "PBE0-D3(BJ)": [-22.8, -15.4, -10.2], "r²SCAN-D4": [-22.5, -15.1, -10.0], "ωB97M(2)": [-27.0, -18.9, -13.1]}}, "(CH3)2NNH2": {"fastest_at_400_°C": "(CH3)2NNH2 → N(CH3)2 + NH2", "log10 of a ceiling on the calculated channels' forward rate per second at 200, 300 and 400 °C": {"ωB97M-V": [-9.6, -4.9, -1.7], "PBE0-D3(BJ)": [-8.5, -4.0, -1.1], "r²SCAN-D4": [-6.3, -2.5, 0.1], "ωB97M(2)": [-10.2, -5.3, -2.0], "CCSD(T)": [-9.4, -4.7, -1.6]}}}}, "simulated_growth": {"about": "Simulated every 25 °C. Growth is the metal's atoms a nm² in the last cycle, and counts from 0.15. It's unlimited, as in chemical vapour deposition, if it's over 30 or if a dose of the precursor by itself still deposits over a quarter as much after 200 to 1,900 s of it, on the shared steps, which lack any traps or routes that this cycle's add. That deposit may then still be changing, by tenfold or more. What one reactant deposits otherwise is named at about that share, and etching is a net loss of the metal. Such rates assume an endless supply of gas. Self-limited growth needn't be saturated, since the cycle may clear the residues that stop a reactant by itself. A window is where growth is self-limited, the metal's share of the deposit is within 9 at.% of the film's, the precursor doesn't go on depositing with its residues, and no foreign solid is named. One is named only if it's favoured at the end of every dose (in unlimited growth, of the precursor's), among the elements and the incomplete set of compounds, nearly all binary, that were calculated. The face also has to hold over one atom a nm² of each of its foreign elements, even if only in whole ligands, so a solid may be favoured within a window too. Of several, the one that gains most for each of its atoms is named, though another may be more stable. All four functionals put every checked deposition from a halide, a carbonyl or RuO4 too far uphill, by about half of its enthalpy's mean size, so a lack of growth, or etching, may be false even where they agree.", "doubt": "The precursor's carbon has no sink in the model's main runs, so any that stays shuts the face, and limits the growth by assumption. A lack of deposition by the precursor alone, or a window's upper end, is therefore no sign that it's stable. In the other limit, if its carbon can also become graphite with no barrier, which may be too easy, the precursor alone first goes on depositing at 200 °C in rev-vdW-DF2. Only bare C atoms and chains become graphite, so any other fragments can jam the face, and delay that by over 100 K.", "rev-vdW-DF2": {"outcomes": {"50 to 650 °C": "no growth of W, with solid C favoured"}, "°C": [100, 150, 200, 250, 300, 350, 400], "W in a cycle": [0, 0, 0, 0, 0, 0, 0], "W from the precursor alone, with no sink for its carbon": [0, 0, 0, 0, 0, 0, 0], "W from the precursor alone, if its residues can form solids, and its carbon graphite, with no barrier": [0, 0, 3.9, 260, 720, 500, 290], "C left in broken ligands by its first dose": [8.3, 8.3, 8.3, 15, 14, 14, 14], "at_400_°C_where_the_cycles_give_no_growth": {"left_on_each_nm2": {"C2*": 7.0, "N*": 0.2}}}, "r²SCAN+rVV10": {"outcomes": {"50 °C": "no growth of W, with solid WC favoured", "75 to 650 °C": "no growth of W, with solid C favoured"}, "°C": [100, 150, 200, 250, 300, 350, 400], "W in a cycle": [0, 0, 0, 0, 0, 0, 0], "W from the precursor alone, with no sink for its carbon": [0, 0, 0, 0.021, 0, 0, 0], "W from the precursor alone, if its residues can form solids, and its carbon graphite, with no barrier": [0, 0, 0.024, 1.6, 90, 140, 100], "C left in broken ligands by its first dose": [8.3, 8.3, 8.3, 12, 13, 14, 14], "at_400_°C_where_the_cycles_give_no_growth": {"left_on_each_nm2": {"C2*": 7.0, "N*": 0.072}}}, "optB88-vdW": {"outcomes": {"50 to 650 °C": "no growth of W, with solid C favoured"}, "°C": [100, 150, 200, 250, 300, 350, 400], "W in a cycle": [0, 0, 0, 0, 0, 0, 0], "W from the precursor alone, with no sink for its carbon": [0, 0, 0, 0, 0, 0, 0], "W from the precursor alone, if its residues can form solids, and its carbon graphite, with no barrier": [0, 1.4, 15, 140, 180, 120, 79], "C left in broken ligands by its first dose": [8.3, 14, 14, 14, 13, 13, 13], "at_400_°C_where_the_cycles_give_no_growth": {"left_on_each_nm2": {"C2*": 7.0, "N*": 1.4}}}, "RPBE": {"outcomes": {"50 to 550 °C": "no growth of W, with solid WC favoured", "575 to 650 °C": "no growth of W, with solid C favoured"}, "°C": [100, 150, 200, 250, 300, 350, 400], "W in a cycle": [0, 0, 0, 0, 0, 0, 0], "W from the precursor alone, with no sink for its carbon": [0, 0, 0, 0, 0, 0, 0.0057], "W from the precursor alone, if its residues can form solids, and its carbon graphite, with no barrier": [0, 0, 0, 0, 0, 0, 0.0057], "C left in broken ligands by its first dose": [0, 0, 0, 0.0078, 0.019, 0.04, 0.078], "at_400_°C_where_the_cycles_give_no_growth": {"left_on_each_nm2": {"N*": 7.0, "C2*": 5.8, "C*": 0.064}, "most_limiting_step": "The face is still slowly filling with C, of which the doses remove less than they bring."}}, "rev-vdW-DF2, if every adsorbate crowds every other": {"50 to 175 °C": "no growth of W, with solid WC favoured", "200 °C": "no growth of W, with solid C favoured", "225 °C": "no growth of W, with solid WC favoured", "250 to 275 °C": "no growth of W, with solid C favoured", "300 to 325 °C": "no growth of W, with solid WC favoured", "350 to 425 °C": "no growth of W, with solid C favoured", "450 to 650 °C": "no growth of W, with solid WC favoured"}}, "one_simulated_cycle": {"about": "Cycle 100 of rev-vdW-DF2's simulation at 400 °C, on each nm². Only the largest amounts are given.", "doses": [{"dose": "W(C6H6)2", "gases_given_off_less_taken_up": {}, "left_after_its_purge": {"C2*": 7.0, "N*": 0.2}}, {"dose": "(CH3)2NNH2", "gases_given_off_less_taken_up": {}, "left_after_its_purge": {"C2*": 7.0, "N*": 0.2}}]}, "simulated_window_up_to_400_°C": {"rev-vdW-DF2": "none", "r²SCAN+rVV10": "none", "optB88-vdW": "none", "RPBE": "none", "agreement": "No functional has one.", "rev-vdW-DF2, if every adsorbate crowds every other": "none"}}